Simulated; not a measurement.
{"formula": "Sc4PtGa3", "space_group": "Pmm2", "property": "electric field gradients and quadrupole couplings", "method": {"name": "r²SCAN", "program": "dft", "known_error": "These runs use's own PAW data, which differ from the ground state's."}, "notes": ["The gradients are for atoms at rest. Vzz is the tensor's principal value of largest size. A coupling is the size of eQVzz/h, for the isotope's tabulated quadrupole moment Q (Stone, IAEA, INDC(NDS)-0833, 2021). A site's number counts its element's sites in the structure's order.", "Spin–orbit coupling is left out, which can move the gradients at and beside Pt. In our tests it moved some heavy elements' by next to nothing, and Bi's in Bi₂Se₃ by over half.", "We haven't compared a gradient at Pt with measurement, so the known error doesn't cover it."], "caution": "Some of these results are doubtful; see the notes after them.", "values": {"sites": {"Sc1": {"Vzz_1e21_V_per_m2": -2.41, "asymmetry": 0.58, "isotope": "45Sc", "quadrupole_coupling_size_MHz": 12.8, "highest_NQR_line_MHz": 2.65}, "Sc2": {"Vzz_1e21_V_per_m2": -1.43, "asymmetry": 0.83, "isotope": "45Sc", "quadrupole_coupling_size_MHz": 7.6, "highest_NQR_line_MHz": 1.51}, "Sc3": {"Vzz_1e21_V_per_m2": -1.81, "asymmetry": 0.3, "isotope": "45Sc", "quadrupole_coupling_size_MHz": 9.62, "highest_NQR_line_MHz": 2.04}, "Sc4": {"Vzz_1e21_V_per_m2": 2.18, "asymmetry": 0.97, "isotope": "45Sc", "quadrupole_coupling_size_MHz": 11.6, "highest_NQR_line_MHz": 2.23}, "Pt": {"Vzz_1e21_V_per_m2": 22.7, "asymmetry": 0.16, "Vzz_axis": "along a"}, "Ga1": {"Vzz_1e21_V_per_m2": 7.42, "asymmetry": 0.09, "isotope": "69Ga", "quadrupole_coupling_size_MHz": 30.7, "highest_NQR_line_MHz": 15.4}, "Ga2": {"Vzz_1e21_V_per_m2": 3.56, "asymmetry": 0.35, "isotope": "69Ga", "quadrupole_coupling_size_MHz": 14.7, "highest_NQR_line_MHz": 7.52}, "Ga3": {"Vzz_1e21_V_per_m2": 3.58, "asymmetry": 0.77, "isotope": "69Ga", "quadrupole_coupling_size_MHz": 14.8, "highest_NQR_line_MHz": 8.11}}}, "structure": {"cell": {"a": 3.542, "b": 4.175, "c": 10.446}, "sites": [["Sc", "1a", 0, 0, 0], ["Sc", "1b", 0, 0.5, 0.3064], ["Sc", "1c", 0.5, 0, 0.5221], ["Sc", "1d", 0.5, 0.5, 0.7984], ["Pt", "1a", 0, 0, 0.7379], ["Ga", "1b", 0, 0.5, 0.5732], ["Ga", "1c", 0.5, 0, 0.2335], ["Ga", "1d", 0.5, 0.5, 0.0802]], "relaxed_in": "r²SCAN", "starting_structure": "a calculated one from the Open Quantum Materials Database"}, "ground_state": {"method": "r²SCAN", "program": "dft", "energy_above_hull_meV_per_atom": 20, "magnetic_order": "none"}, "notes_on_the_results": {"notes": ["By Löwdin's projections in the DFT code, Pt's d orbitals hold 8.97 electrons, and dxy + dx²−y² − (dxz + dyz)/2 − dz² is −0.08, with z along the axis of Vzz. These counts move charge from anions to cations, so they compare only between sites with like neighbours, and to about 0.03 electron. A positive imbalance makes Vzz more positive, but uneven p orbitals, which aren't counted, often outweigh it.", "The gradient at Pt is what is left of large parts that cancel.", "At Sc1, Sc2, Sc3, Sc4, Ga1, Ga2 and Ga3, a coarser mesh of k-points may change the gradient by up to a quarter, or by 0.04 × 10²¹ V/m² where it is small.", "Where the asymmetry is near 1, Vzz's sign and axis say little."]}, "run_times": {"this_property": ["r²SCAN single point with electric field gradients (8 atoms, 2,652 k-points): 2.5 min on 4 vCPUs (Intel Xeon).", "r²SCAN single point with electric field gradients on a coarser k-mesh as a check (8 atoms, 1,144 k-points): 1.9 min on 4 vCPUs (Intel Xeon).", "r²SCAN single point (8 atoms, 560 k-points): 60 s on 4 vCPUs (AMD EPYC).", "Together these used 22 vCPU-minutes."]}}